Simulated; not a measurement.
{"formula": "La6BiAs3Te2", "space_group": "C2/m", "property": "electric field gradients and quadrupole couplings", "method": {"name": "r²SCAN+rVV10", "program": "dft", "known_error": "In our tests on 74 crystals, 83 quadrupole couplings of various elements lay typically 10% from the measured ones, and within 25% four times in five, though small ones can be far off."}, "notes": ["The gradients are for atoms at rest. Vzz is the tensor's principal value of largest size. A coupling is the size of eQVzz/h, for the isotope's tabulated quadrupole moment Q (Stone, IAEA, INDC(NDS)-0833, 2021, and for Bi arXiv:2503.19488). A site's number counts its element's sites in the structure's order. The gradients are calculated with harder PAW data than usual, which can change the gradients at elements other than Bi by about a tenth.", "Spin–orbit coupling is left out, which can move the gradients at and beside Bi and Te. In our tests it moved some heavy elements' by next to nothing, and Bi's in Bi₂Se₃ by over half."], "structure": {"cell": {"a": 19.631, "b": 4.457, "c": 9.025, "beta": 104.35}, "sites": [["La", "4i", 0.1607, 0, 0.5974], ["La", "4i", 0.1712, 0, 0.0694], ["La", "4i", 0.4951, 0, 0.2608], ["Bi", "2a", 0, 0, 0], ["As", "2c", 0, 0, 0.5], ["As", "4i", 0.3328, 0, 0.1676], ["Te", "4i", 0.3323, 0, 0.6649]], "relaxed_in": "r²SCAN+rVV10", "starting_structure": "a calculated one from the Alexandria database"}, "values": {"sites": {"La1": {"Vzz_1e21_V_per_m2": 0.53, "asymmetry": 0.26, "isotope": "139La", "quadrupole_coupling_size_MHz": 2.63, "highest_NQR_line_MHz": 0.56}, "La2": {"Vzz_1e21_V_per_m2": -3.33, "asymmetry": 0.08, "isotope": "139La", "quadrupole_coupling_size_MHz": 16.6, "highest_NQR_line_MHz": 3.56}, "La3": {"Vzz_1e21_V_per_m2": 3.43, "asymmetry": 0.11, "isotope": "139La", "quadrupole_coupling_size_MHz": 17.1, "highest_NQR_line_MHz": 3.66}, "Bi": {"Vzz_1e21_V_per_m2": 3.95, "asymmetry": 0.37, "Vzz_axis": "at 33° to its shortest bond (to La)", "isotope": "209Bi", "quadrupole_coupling_size_MHz": 40.4, "highest_NQR_line_MHz": 6.65}, "As1": {"Vzz_1e21_V_per_m2": -0.98, "asymmetry": 0.18, "isotope": "75As", "quadrupole_coupling_size_MHz": 7.34, "highest_NQR_line_MHz": 3.69}, "As2": {"Vzz_1e21_V_per_m2": -0.55, "asymmetry": 0.52, "isotope": "75As", "quadrupole_coupling_size_MHz": 4.17, "highest_NQR_line_MHz": 2.18}, "Te": {"Vzz_1e21_V_per_m2": -1.41, "asymmetry": 0.79}}}, "ground_state": {"method": "r²SCAN+rVV10", "program": "dft", "energy_above_hull_meV_per_atom": 7, "magnetic_order": "none"}, "notes_on_the_results": {"notes": ["By Löwdin's projections, Bi's p orbital along the axis of Vzz holds 1.29 electrons, and the two across it 1.28 each on average. These counts move charge from anions to cations, so they compare only between sites with like neighbours, and to about 0.03 electron. In our tests an imbalance of under 0.2 electron followed the gradient poorly.", "At La1, La2, La3, As1, As2 and Te, a coarser mesh of k-points may change the gradient by up to a quarter, or by 0.04 × 10²¹ V/m² where it is small."]}, "run_times": {"this_property": ["r²SCAN+rVV10 single point with electric field gradients, 2 runs (12 atoms, 800 eV cutoff): 56 s (270 k-points) and 92 s (525 k-points) on 16 vCPUs (AMD EPYC).", "r²SCAN+rVV10 single point (12 atoms, 270 k-points): 38 s on 16 vCPUs (AMD EPYC).", "Together these used 50 vCPU-minutes."]}}